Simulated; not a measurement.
{"formula": "Y4NS2", "space_group": "R-3m", "property": "Bader charges", "method": {"name": "r²SCAN, with Bader's analysis of the density", "program": "our DFT code", "known_error": "In our tests on over 100 crystals, our DFT code's and VASP's mean charges of an element differed by 0.01 e in the median, and by about 0.3 e at most, in perchlorates, where our DFT code's match a calculation with all the electrons."}, "notes": ["Sites are numbered by element in the order of the structure's list, and are given only where an element's atoms differ by 0.05 e or more.", "A Bader charge is not an oxidation state: in a salt it's usually smaller, and in an alloy it also counts how the atoms share the space.", "Our own script averages the atoms' charges, and gives any maximum of the density on a bond between two like atoms of a non-metal or metalloid to those atoms.", "Electrons between the atoms, as in an electride, count as an atom's unless the density has a maximum there.", "The remaining notes are on the crystal's structure and ground state.", "r²SCAN can give a metal moments that are too large, or that the real one lacks, and can choose the wrong order."], "structure": {"cell": {"a": 3.682, "c": 37.686}, "sites": [["Y", "6c", 0, 0, 0.1287], ["Y", "6c", 0, 0, 0.2988], ["N", "3a", 0, 0, 0], ["S", "6c", 0, 0, 0.4148]], "relaxed_in": "r²SCAN", "starting_structure": "a calculated one from the Alexandria database"}, "values": {"mean_charges_e": {"Y": 1.41, "N": -2.05, "S": -1.59}, "charges_of_unlike_sites_e": {"Y1": 1.0, "Y2": 1.82}, "mean_basin_volumes_Å3": {"Y": 18.6, "N": 17.7, "S": 25.6}, "electrons_outside_the_atoms_per_formula_unit": 0.43}, "ground_state": {"method": "r²SCAN", "program": "our DFT code", "energy_above_hull_meV_per_atom": 19, "magnetic_order": "antiferromagnetic"}, "notes_on_the_results": {"notes": ["The density has maxima away from the nuclei, whose 0.43 electrons per formula unit belong to no atom.", "The basins leave out 3% of the cell, where the density is under 0.001 electrons per bohr³ or belongs to no atom."]}, "run_times": {"this_property": ["Our DFT code, r²SCAN single point with Bader charges (14 atoms, 392 k-points, spin-polarised): 47 s on 16 vCPUs (AMD EPYC)."]}}